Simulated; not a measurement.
{"formula": "V3Co20B6", "space_group": "Fm-3m", "property": "plasma frequency and Fermi velocity", "method": {"name": "r²SCAN", "program": "The DFT code and BoltzTraP2 26.3.1", "known_error": "In our tests on 28 metals, its plasma frequencies missed the measured ones by 13% in the median and were mostly too high, most of all in the magnets Fe and FeSn, at 1.7 and 2.6 times the measured."}, "notes": ["BoltzTraP2 interpolated the bands from 84 irreducible k-points. The sums over the Fermi surface are at 300 K, without spin–orbit coupling. The plasma frequency is Drude's, unscreened. All electrons are taken to have one mean free path λ, which isn't calculated. Correlations that make electrons heavier are left out.", "These are the figures of the magnetic order that is given, and can change much with that order.", "The remaining notes are on the crystal's structure and ground state.", "r²SCAN puts the magnetic metals Cr, Fe and Co too low in energy beside many of their compounds, so one that has been made can seem unstable, most of all where that element is among its competing phases.", "r²SCAN can give a metal moments that are too large, or that the real one lacks, and can choose the wrong order."], "structure": {"cell": {"a": 10.376}, "sites": [["V", "4a", 0, 0, 0], ["V", "8c", 0.25, 0.25, 0.25], ["Co", "32f", 0.3804, 0.3804, 0.3804], ["Co", "48h", 0, 0.1717, 0.1717], ["B", "24e", 0.2723, 0, 0]], "relaxed_in": "r²SCAN", "starting_structure": "a calculated one from the Materials Project"}, "values": {"plasma_frequency_eV": 2.21, "rms_fermi_velocity_1e5_m_per_s": 1.48, "resistivity_times_mean_free_path_1e-16_ohm_m2": 18.8, "spin_polarisation_of_current_percent": 50}, "ground_state": {"method": "r²SCAN", "program": "dft", "energy_above_hull_meV_per_atom": 66, "magnetic_order": "ferrimagnetic"}, "notes_on_the_results": {"notes": ["The mean plasma frequency is 1.92 eV for the majority spin and 1.10 eV for the minority spin, which add in squares. In these sums the two spins have 0.19 and 0.63 states per eV and atom, with root-mean-square velocities of 2.66 and 0.84 × 10⁵ m/s. With one relaxation time, the current's spin polarisation is 50%, in favour of the majority spin."]}, "run_times": {"this_property": ["r²SCAN single point with band energies, 7 runs (29 atoms, 7×7×7 k-mesh, spin-polarised): from 29 s (bands at 20 k-points) to 85 s (bands at 160 k-points) on 16 vCPUs (AMD EPYC), summing to 7.0 min.", "BoltzTraP2, band interpolation and Boltzmann transport, 3 runs (29 atoms, 30 bands): from 5 s (20 irreducible k-points) to 6 s (84 irreducible k-points) on 4 vCPUs (AMD EPYC), summing to 16 s.", "Together these used 1.9 vCPU-hours."]}}